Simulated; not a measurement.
{"formula": "K3Ca2UO6", "space_group": "C2/m", "property": "orbital make-up of the electronic states", "method": {"name": "r²SCAN+U (U = 1 eV on uranium), with Löwdin's projections of the states", "program": "dft", "known_error": "We haven't tested it with a U on an f shell, and without a U another choice of orbitals often changes a share by 10 to 60% of itself, and typically moves a centre by 0.1 eV, or by 0.3 for an early metal's d and 0.7 for a metal's p."}, "notes": ["The DFT code projects the states on free atoms' orbitals, made orthogonal by Löwdin's method, and our own script averages over energy, so counts and shares are approximate.", "A shell's centre is the mean energy of the middle 80% of its filled states, over all its element's atoms, and its marks are the means around their 10% and 90% points. Its count includes its share of the bonds, so a formally empty shell has one too.", "What a shell has below the lowest energy that is counted, as in the 2s bands of N, O and F, is left out, so its count can be short.", "Energies are from the valence-band top, and states are counted down to −12 eV, or −17 for K 3p. A shell may have gaps between its marks, so its centre is a mean and needn't be a level. Weight in a distant band can pull a mark far out, and the centre too.", "The U lowers the filled states of the shell that it acts on and raises the empty ones, so these figures depend on its size.", "In reality the 5f states of U are much changed by spin–orbit coupling and by correlation, which are left out, so their figures are only a rough guide.", "The shares of the highest filled and the lowest empty state are means over any states that are degenerate with them. Those within 0.3 eV can differ, since a flatter band nearby can outweigh that state.", "The rest of the states lies in shells that aren't named, such as most elements' outer s, or in no orbital, as between the atoms. Most metals' empty p shells aren't projected on, so their neighbours' counts and shares take in part of that weight.", "The empty d shell of Ca is projected on for the shares, and not for the counts.", "The d shells of Ca and U are wide enough to take in part of the neighbours' states, so their weight in the filled states can be too high.", "The remaining notes are on the crystal's structure and ground state.", "The ground state's moments on uranium are the spins alone, without the orbital moments that spin–orbit coupling brings. The real moments on uranium, and their order, may be quite different, or they may vanish.", "In our tests on UO₂, CeO₂ and CeF₃, the gap in r²SCAN+U was about 1 to 3 eV too narrow (against the measured gaps in Chen and Kaltsoyannis, J. Phys. Chem. C 126, 11426, 2022; Lukens et al., Chemical Science, 2023; and Itoh et al., Journal of Luminescence, 2009).", "With spin–orbit coupling a gap in r²SCAN+U is usually too narrow, so it needn't be nearer the real one than the gap without.", "r²SCAN+U can choose the wrong magnetic order, or give one to a crystal that really has none."], "caution": "The crystal's structure or ground state is in some doubt; see the notes after the results.", "structure": {"cell": {"a": 6.022, "b": 10.425, "c": 6.484, "beta": 108.01}, "sites": [["K", "2a", 0, 0, 0], ["K", "4g", 0, 0.3275, 0], ["Ca", "4h", 0, 0.1664, 0.5], ["U", "2d", 0, 0.5, 0.5], ["O", "4i", 0.2578, 0, 0.6895], ["O", "8j", 0.2163, 0.3468, 0.689]], "relaxed_in": "r²SCAN+U (U = 1 eV on uranium)", "starting_structure": "a calculated one from the Alexandria database"}, "values": {"filled_shells": {"K 3p": {"electrons_per_atom": 5.9, "centre_eV": -13.7, "lower_mark_eV": -14.0, "upper_mark_eV": -13.5}, "U 6d": {"electrons_per_atom": 1.7, "centre_eV": -3.63, "lower_mark_eV": -4.0, "upper_mark_eV": -3.1}, "U 5f": {"electrons_per_atom": 2.6, "centre_eV": -1.49, "lower_mark_eV": -2.9, "upper_mark_eV": 0.0}, "O 2p": {"electrons_per_atom": 5.0, "centre_eV": -2.63, "lower_mark_eV": -3.7, "upper_mark_eV": -1.7}}, "shares_within_0.3_eV_of_the_valence_band_top_percent": {"U 5f": 98, "O 2p": 1}, "shares_within_0.3_eV_of_the_conduction_band_bottom_percent": {"U 5f": 84, "O 2p": 8, "Ca 3d": 4, "the rest": 5}, "shares_of_the_highest_filled_state_percent": {"U 5f": 98, "O 2p": 1}, "shares_of_the_lowest_empty_state_percent": {"U 5f": 67, "Ca 3d": 9, "O 2p": 8, "U 6d": 1, "the rest": 15}, "other_spins_edge_below_the_valence_band_top_eV": 1.44, "other_spins_edge_above_the_conduction_band_bottom_eV": 0.12, "top_and_bottom_have_opposite_spins": false}, "ground_state": {"method": "r²SCAN+U", "program": "dft", "energy_above_hull_meV_per_atom": 0, "magnetic_order": "ferromagnetic", "kind_of_order_is_decided_in_this_method": false}, "notes_on_the_results": {"notes": ["The highest energy at which K 3p holds most of the states is −13.45 eV, and the next band begins 9.25 eV above that.", "The remaining notes are on the crystal's structure and ground state.", "The magnetic order is undecided, since the lowest states are too close to rank with confidence.", "The electrons with a U may settle in several states, and this is the lowest that a search found in this cell."]}, "run_times": {"this_property": ["r²SCAN+U single point with density of states, 2 runs (12 atoms, 100 k-points, 1,089-point k-mesh for the density of states, spin-polarised): 34 s to 1.7 min each on 16 vCPUs.", "Of these, the runs added for the analysis of the shells (methods run: r²SCAN+U) used 27 vCPU-minutes.", "Of these, the runs added for the analysis of the band edges (methods run: r²SCAN+U) used 9.1 vCPU-minutes.", "A calculation may also rest on runs that weren't added for it."]}}